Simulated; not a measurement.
{"formula": "Ba2LaHfO6", "space_group": "C2/m", "property": "plasma frequency and Fermi velocity", "method": {"name": "r²SCAN", "program": "The DFT code and BoltzTraP2 26.3.1", "known_error": "In our tests on 28 metals, its plasma frequencies missed the measured ones by 13% in the median and were mostly too high, most of all in the magnets Fe and FeSn, at 1.7 and 2.6 times the measured."}, "notes": ["BoltzTraP2 interpolated the bands from 2431 irreducible k-points. The sums over the Fermi surface are at 300 K, without spin–orbit coupling. The plasma frequency is Drude's, unscreened. All electrons are taken to have one mean free path λ, which isn't calculated. Correlations that make electrons heavier are left out.", "These are the figures of the magnetic order that is given, and can change much with that order.", "The remaining notes are on the crystal's structure and ground state.", "r²SCAN can give a metal moments that are too large, or that the real one lacks, and can choose the wrong order."], "caution": "The crystal's structure or ground state is in some doubt; see the notes after the results.", "structure": {"cell": {"a": 10.648, "b": 6.147, "c": 6.223, "beta": 124.98}, "sites": [["Ba", "4i", 0.2476, 0, 0.7383], ["La", "2a", 0, 0, 0], ["Hf", "2d", 0, 0.5, 0.5], ["O", "4i", 0.2681, 0, 0.1888], ["O", "8j", 0.0453, 0.2629, 0.3139]], "relaxed_in": "r²SCAN", "starting_structure": "a calculated one from the Alexandria database"}, "values": {"plasma_frequency_eV": 1.78, "rms_fermi_velocity_1e5_m_per_s": 1.78, "resistivity_times_mean_free_path_1e-16_ohm_m2": 30.0, "lowest_plasma_frequency_eV": 1.62, "highest_plasma_frequency_eV": 1.96, "resistivity_times_mean_free_path_along_best_axis_1e-16_ohm_m2": 25.8, "resistivity_times_mean_free_path_along_worst_axis_1e-16_ohm_m2": 33.2, "spin_polarisation_of_current_percent": -100}, "ground_state": {"method": "r²SCAN", "program": "dft", "energy_above_hull_meV_per_atom": 127, "magnetic_order": "ferromagnetic", "kind_of_order_is_decided_in_this_method": false}, "notes_on_the_results": {"notes": ["The plasma frequency is 1.96 eV at 11° from c, 1.76 along b and 1.62 at 11° from the normal to the bc plane, with a root mean square of 1.78.", "The resistivity times λ is 25.8 × 10⁻¹⁶ Ω m² at 8° from c, 32.0 along b and 33.2 at 8° from the normal to the bc plane, with a harmonic mean of 30.0.", "The mean plasma frequency is 0.01 eV for the majority spin and 1.78 eV for the minority spin, which add in squares. In these sums the two spins have 0.00 and 0.64 states per eV and atom. With one relaxation time, the current's spin polarisation is 100%, in favour of the minority spin.", "The remaining notes are on the crystal's structure and ground state.", "The magnetic order is undecided, since the lowest states are too close to rank with confidence.", "The crystal's carriers and moments are those of holes in its anions' p bands. A functional without exact exchange spreads such holes too far, and so can a hybrid on the same symmetric structure. A real crystal would probably trap them, on single anions or in bonds between two, and not be a magnetic metal."]}, "run_times": {"this_property": ["r²SCAN single point with band energies, 9 runs (10 atoms, 8×8×8 k-mesh, spin-polarised): from 25 s (bands at 121 k-points) to 46 s (bands at 811 k-points) on 16 vCPUs (AMD EPYC), summing to 5.6 min.", "BoltzTraP2, band interpolation and Boltzmann transport, 4 runs (10 atoms, 10 bands): from 4 s (121 irreducible k-points) to 52 s (2,431 irreducible k-points) on 4 vCPUs (AMD EPYC), summing to 67 s.", "Together these used 95 vCPU-minutes."]}}